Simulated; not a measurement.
{"formula": "ScNiCuAl", "space_group": "F-43m", "property": "relaxed structure and formation energy", "method": {"name": "r²SCAN", "program": "dft", "known_error": "On alloys and other crystals with few anions or none in our tests, it missed measured formation enthalpies by 0.05 eV per atom and volumes by 1.5% on average. Its competing phases and elements may have used any of our builds. Put on one zero, their energies agreed within 0.13 meV per atom in nine of ten, but about one magnetic run in fifty ended in another state."}, "notes": ["A learned potential took the relaxation's first steps, and DFT finished it. No distortion of lower symmetry was looked for, except any that an order of spins or orbitals brings, so the crystal may be unstable against one.", "The hull is built from a list of measured and predicted phases of these elements, in the same method. Most of those were relaxed by a learned potential and then loosely by DFT, which in a few left the potential's cell as it was.", "In our tests the cohesive energies of 22 transition metals missed by 0.4 eV per atom on average, and a compound carries its elements' errors in proportion.", "The states at the Fermi level are averaged over about 0.1 eV.", "The formation energy is relative to hcp Sc (ferromagnetic in r²SCAN, unlike the real metal; the moments lower that metal by about 40 meV per Sc atom), ferromagnetic fcc Ni, fcc Cu and fcc Al.", "Our list of phases has no other structure of this formula, so none was compared."], "values": {"formation_energy_eV_per_atom": -0.508, "energy_above_hull_meV_per_atom": 20, "cohesive_energy_eV_per_atom": 4.55, "band_gap_eV": 0.0, "states_at_fermi_level_per_eV_per_atom": 0.55, "unenhanced_sommerfeld_coefficient_mJ_per_K2_per_mol_of_atoms": 1.29, "density_g_per_cm3": 5.72, "volume_Å3_per_atom": 14.09, "magnetic_order": "none", "dimensions_of_bonding": 3, "is_polar": false, "nearest_neighbours_Å": {"Ni–Al": 2.64, "Sc–Cu": 2.64, "Sc–Ni": 2.64}, "neighbours": {"Sc": "4 Ni at 2.64 Å, 4 Cu at 2.64 Å and 6 Al at 3.04 Å", "Ni": "4 Sc at 2.64 Å, 4 Al at 2.64 Å and 6 Cu at 3.04 Å", "Cu": "4 Sc at 2.64 Å, 4 Al at 2.64 Å and 6 Ni at 3.04 Å", "Al": "4 Ni at 2.64 Å, 4 Cu at 2.64 Å and 6 Sc at 3.04 Å"}, "lowest_mixture_of_other_formulas": [{"formula": "ScCu2Al", "space_group": "Fm-3m", "share_of_atoms": 0.5, "formation_energy_eV_per_atom": -0.435, "structure_is_from": "the Materials Project"}, {"formula": "ScNi2Al", "space_group": "Fm-3m", "share_of_atoms": 0.5, "formation_energy_eV_per_atom": -0.622, "structure_is_from": "the Materials Project"}], "energy_above_that_mixture_meV_per_atom": 20}, "structure": {"cell": {"a": 6.086}, "sites": [["Sc", "4a", 0, 0, 0], ["Ni", "4c", 0.25, 0.25, 0.25], ["Cu", "4d", 0.75, 0.75, 0.75], ["Al", "4b", 0.5, 0.5, 0.5]], "relaxed_in": "r²SCAN", "before_relaxation": {"source": "a calculated one from the Open Quantum Materials Database", "space_group": "F-43m", "cell": {"a": 6.118}, "sites": [["Sc", "4a", 0, 0, 0], ["Ni", "4c", 0.25, 0.25, 0.25], ["Cu", "4d", 0.75, 0.75, 0.75], ["Al", "4b", 0.5, 0.5, 0.5]]}}, "notes_on_the_results": {"notes": ["No lower state came from starting with parallel or opposed spins."]}, "run_times": {"relaxation_and_ground_state": ["The learned potential PET-OMat, first guess at the structure, which DFT may not use (4 atoms): 10 s on 4 vCPUs (AMD EPYC).", "r²SCAN single point, 7 runs: from 5 s (4 atoms, 8×8×8 k-mesh, light settings) to 17 s (8 atoms, 256 k-points, spin-polarised, light settings) on 4 vCPUs (AMD EPYC), summing to 61 s.", "r²SCAN relaxation, 2 runs (4 atoms, 4 steps): 8 s (9×9×9 k-mesh) and 15 s (16×16×16 k-mesh) on 4 vCPUs (AMD EPYC).", "r²SCAN single point with band energies (4 atoms, 9×9×9 k-mesh, bands at 132 k-points): 9 s on 4 vCPUs (AMD EPYC).", "Together these used 6.9 vCPU-minutes."]}}